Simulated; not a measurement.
{"formula": "Sc6Ga2N", "space_group": "Fm-3m", "property": "relaxed structure and formation energy", "method": {"name": "r²SCAN", "program": "dft", "known_error": "On alloys and other crystals with few anions or none in our tests, it missed measured formation enthalpies by 0.05 eV per atom and volumes by 1.5% on average. Its competing phases and elements may have used one too. Put on one zero, their energies agreed within 0.13 meV per atom in nine of ten, but about one magnetic run in fifty ended in another state."}, "notes": ["A learned potential took the relaxation's first steps, and DFT finished it. No distortion of lower symmetry was looked for, except any that an order of spins or orbitals brings, so the crystal may be unstable against one.", "The hull is built from a list of measured and predicted phases of these elements, in the same method. Most of those were relaxed by a learned potential and then loosely by DFT, which in a few left the potential's cell as it was.", "In our tests the cohesive energies of 22 transition metals missed by 0.4 eV per atom on average, and a compound carries its elements' errors in proportion.", "The states at the Fermi level are averaged over about 0.1 eV.", "The formation energy is relative to hcp Sc (ferromagnetic in r²SCAN, unlike the real metal; the moments lower it by about 40 meV per atom), α-Ga and N₂ molecules.", "Our list of phases has no other structure of this formula, so none was compared."], "caution": "Some of these results are doubtful; see the notes after them.", "values": {"formation_energy_eV_per_atom": -0.83, "energy_above_hull_meV_per_atom": 67, "cohesive_energy_eV_per_atom": 4.68, "band_gap_eV": 0.0, "states_at_fermi_level_per_eV_per_atom": 0.88, "unenhanced_sommerfeld_coefficient_mJ_per_K2_per_mol_of_atoms": 2.08, "density_g_per_cm3": 4.16, "volume_Å3_per_atom": 18.78, "magnetic_order": "ferromagnetic", "kind_of_order_is_decided_in_this_method": false, "net_moment_μB_per_formula_unit": 1.11, "dimensions_of_bonding": 3, "is_polar": false, "nearest_neighbours_Å": {"Sc–N": 2.16, "Sc–Ga": 3.1}, "neighbours": {"Sc": "1 N at 2.16 Å, 8 Sc (4 at 3.06 and 4 at 3.15 Å) and 4 Ga at 3.10 Å", "Ga": "12 Sc at 3.10 Å [cuboctahedron]", "N": "6 Sc at 2.16 Å [NSc₆ octahedron]"}, "lowest_mixture_of_other_formulas": [{"formula": "Sc3GaN", "space_group": "Pm-3m", "share_of_atoms": 0.556, "formation_energy_eV_per_atom": -1.288, "structure_is_by_analogy": true}, {"formula": "Sc2Ga", "space_group": "P6_3/mmc", "share_of_atoms": 0.333, "formation_energy_eV_per_atom": -0.543, "structure_is_by_analogy": true}, {"formula": "Sc", "share_of_atoms": 0.111}], "energy_above_that_mixture_meV_per_atom": 67}, "structure": {"cell": {"a": 8.777}, "sites": [["Sc", "24e", 0.2465, 0, 0], ["Ga", "8c", 0.25, 0.25, 0.25], ["N", "4a", 0, 0, 0]], "relaxed_in": "r²SCAN", "before_relaxation": {"source": "a calculated one from the Alexandria database", "space_group": "Fm-3m", "cell": {"a": 8.808}, "sites": [["Sc", "24e", 0.2462, 0, 0], ["Ga", "8c", 0.25, 0.25, 0.25], ["N", "4a", 0, 0, 0]]}}, "notes_on_the_results": {"notes": ["The magnetic order is undecided, since the lowest states are too close to rank with confidence. DFT often gives a metal weak moments that the real one lacks, so this one's may not be real."]}, "run_times": {"relaxation_and_ground_state": ["The learned potential PET-MAD, first guess at the structure, which DFT may not use (9 atoms): 14 s on 4 vCPUs (AMD EPYC).", "r²SCAN single point, 10 runs: from 6 s (9 atoms, 6×6×6 k-mesh, spin-polarised, light settings) to 30 s (18 atoms, 108 k-points, spin-polarised, light settings) on 4 vCPUs, summing to 2.4 min.", "r²SCAN single point (9 atoms, 8×8×8 k-mesh, spin-polarised): 9 s on 16 vCPUs (Intel Xeon).", "r²SCAN relaxation, 2 runs (9 atoms, 6×6×6 k-mesh, 4 steps): 6 s and 20 s (spin-polarised) on 4 vCPUs.", "r²SCAN single point with band energies (9 atoms, 8×8×8 k-mesh, bands at 68 k-points, spin-polarised): 10 s on 16 vCPUs (AMD EPYC).", "Together these used 17 vCPU-minutes."]}}